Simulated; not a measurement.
{"formula": "Tl4Dy3YS8", "space_group": "R-3m", "property": "effective masses", "method": {"name": "r²SCAN+rVV10 without spin–orbit coupling or phonons, as the bare bands' conductivity masses, averaged over each edge's carriers at 300 K", "program": "Our DFT code and BoltzTraP2 26.3.1", "known_error": "We have no test with 4f electrons in the core, and in our tests against HSE06 with spin–orbit coupling, r²SCAN's mean masses were 8% off for the electrons of 12 semiconductors and 13% off for the holes of nine, which were mostly too light."}, "notes": ["A carrier's mass is the harmonic mean over directions.", "The distance to the next band is the least at one k-point, among the states within 0.1 eV of the edge.", "Spin–orbit coupling on its heavy atoms can change the masses markedly.", "Real 4f levels, which are left out, can lie within the gap, and then take the place of a band edge.", "The calculated cell is nearly 4 copies of a smaller one. That folds the bands, so the next band can be the same one, brought from another wavevector.", "The remaining notes are on the crystal's structure and ground state.", "Dy is calculated as trivalent, with its 4f electrons held in the core, so their moment and levels are left out. Its PAW file is pslibrary's, regenerated with an added f projector that was set by agreement with VASP.", "The gap in r²SCAN+rVV10 is typically 20 to 30% too narrow, by our tests.", "With spin–orbit coupling a gap in r²SCAN+rVV10 is usually too narrow, so it needn't be nearer the real one than the gap without.", "The ground state's values with spin–orbit coupling are our DFT code's without it, plus the changes that VASP finds in r²SCAN, since our DFT code can't add it with our PAW files that hold 4f electrons in the core."], "caution": "The crystal's structure or ground state is in some doubt; see the notes after the results.", "structure": {"cell": {"a": 7.973, "c": 22.374}, "sites": [["Tl", "3a", 0, 0, 0], ["Tl", "9e", 0.5, 0, 0], ["Dy", "9d", 0.5, 0, 0.5], ["Y", "3b", 0, 0, 0.5], ["S", "6c", 0, 0, 0.2333], ["S", "18h", 0.1664, 0.8336, 0.1]], "relaxed_in": "r²SCAN+rVV10", "starting_structure": "a calculated one from the Alexandria database"}, "values": {"electron_mass_mₑ": 1.0, "electron_masses_by_direction_mₑ": {"in the ab plane": 1.3, "along c": 0.72}, "electron_density_of_states_mass_mₑ": 2.4, "effective_density_of_conduction_states_at_300_K_per_cm3": 9.2e+19, "distance_to_the_next_conduction_band_eV": 0.0, "hole_mass_mₑ": 0.36, "hole_masses_by_direction_mₑ": {"in the ab plane": 0.6, "along c": 0.2}, "hole_density_of_states_mass_mₑ": 0.4, "effective_density_of_valence_states_at_300_K_per_cm3": 6.4e+18, "distance_to_the_next_valence_band_eV": 0.82}, "ground_state": {"method": "r²SCAN+rVV10", "program": "our DFT code", "energy_above_hull_meV_per_atom": 0, "magnetic_order_without_4f_moments": "none"}, "notes_on_the_results": {"notes": ["Three bands meet at the conduction bottom, to within 5 meV.", "The remaining notes are on the crystal's structure and ground state.", "The ground state's band edges weren't searched for again with spin–orbit coupling, so its gap with that may be too wide."]}, "run_times": {"this_property": ["Our DFT code, r²SCAN+rVV10 single point with band energies, 6 runs (16 atoms, 25 k-points): from 8 s (bands at 24 k-points) to 40 s (bands at 180 k-points) on 16 vCPUs (Intel Xeon), summing to 2.5 min.", "BoltzTraP2, band interpolation and Boltzmann transport (16 atoms, 7 bands, 316 irreducible k-points): 13 s on 4 vCPUs (AMD EPYC).", "Together these used 41 vCPU-minutes."]}}